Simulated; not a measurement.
{"formula": "Ca2LaCu2Zn2Si4", "space_group": "Immm", "property": "electric field gradients and quadrupole couplings", "method": {"name": "r²SCAN", "program": "dft", "known_error": "In our tests on 74 crystals, 83 quadrupole couplings of various elements lay typically 10% from the measured ones, and within 25% four times in five, though small ones can be far off."}, "notes": ["The gradients are for atoms at rest. Vzz is the tensor's principal value of largest size. A coupling is the size of eQVzz/h, for the isotope's tabulated quadrupole moment Q (Stone, IAEA, INDC(NDS)-0833, 2021). A site's number counts its element's sites in the structure's order."], "values": {"sites": {"Ca": {"Vzz_1e21_V_per_m2": -0.81, "asymmetry": 0.5, "isotope": "43Ca", "quadrupole_coupling_size_MHz": 0.804, "highest_NQR_line_MHz": 0.168}, "La": {"Vzz_1e21_V_per_m2": 5.54, "asymmetry": 0.63, "isotope": "139La", "quadrupole_coupling_size_MHz": 27.6, "highest_NQR_line_MHz": 5.67}, "Cu": {"Vzz_1e21_V_per_m2": 7.44, "asymmetry": 0.07, "Vzz_axis": "along b", "isotope": "63Cu", "quadrupole_coupling_size_MHz": 39.6, "highest_NQR_line_MHz": 19.8}, "Zn": {"Vzz_1e21_V_per_m2": -2.38, "asymmetry": 0.38, "isotope": "67Zn", "quadrupole_coupling_size_MHz": 7.02, "highest_NQR_line_MHz": 2.05}, "Si1": {"Vzz_1e21_V_per_m2": -1.53, "asymmetry": 0.23}, "Si2": {"Vzz_1e21_V_per_m2": 2.54, "asymmetry": 0.77}}}, "structure": {"cell": {"a": 4.133, "b": 4.192, "c": 24.497}, "sites": [["Ca", "4i", 0, 0, 0.1462], ["La", "2b", 0, 0.5, 0.5], ["Cu", "4i", 0, 0, 0.4048], ["Zn", "4j", 0.5, 0, 0.2504], ["Si", "4i", 0, 0, 0.3105], ["Si", "4j", 0.5, 0, 0.4503]], "relaxed_in": "r²SCAN", "starting_structure": "a calculated one from the Open Quantum Materials Database"}, "ground_state": {"method": "r²SCAN", "program": "dft", "energy_above_hull_meV_per_atom": 57, "magnetic_order": "none"}, "notes_on_the_results": {"notes": ["By Löwdin's projections, Cu's d orbitals hold 9.69 electrons, and dxy + dx²−y² − (dxz + dyz)/2 − dz² is −0.06, with z along the axis of Vzz. These counts move charge from anions to cations, so they compare only between sites with like neighbours, and to about 0.03 electron. A positive imbalance makes Vzz more positive, but uneven p orbitals, which aren't counted, often outweigh it.", "At Ca, La, Zn, Si1 and Si2, a coarser mesh of k-points may change the gradient by up to a quarter, or by 0.04 × 10²¹ V/m² where it is small."]}, "run_times": {"this_property": ["r²SCAN single point with electric field gradients (11 atoms, 960 k-points): 19 s on 16 vCPUs (AMD EPYC).", "r²SCAN single point with electric field gradients (11 atoms, 400 k-points): 31 s on 4 vCPUs (AMD EPYC).", "r²SCAN single point (11 atoms, 384 k-points): 40 s on 4 vCPUs (AMD EPYC).", "Together these used 9.8 vCPU-minutes."]}}